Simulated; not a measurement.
{"formula": "Li2TlF5", "space_group": "Cmcm", "property": "spin–orbit splittings at the band edges", "method": {"name": "r²SCAN with spin–orbit coupling", "program": "dft", "known_error": "In our tests on 11 semiconductors with no atom heavier than tellurium, r²SCAN's split-off energies were typically 5% under the measured ones (in Carrier and Wei, arXiv:cond-mat/0403409), while its gaps are usually too narrow, and its spin splittings have had only one test against measurement (Sakano et al., arXiv:1205.3005)."}, "notes": ["The bands, and so the gap, were made self-consistent with spin–orbit coupling, with no atom moved.", "The crystal has an inversion, which with time reversal keeps every level twofold, so no band's spins are split.", "Coordinates of k are in the reciprocal axes of the conventional cell.", "The remaining notes are on the crystal's structure and ground state.", "The gap of a halide in r²SCAN is typically 25 to 35% too narrow, by our tests."], "structure": {"cell": {"a": 4.079, "b": 10, "c": 10.49}, "sites": [["Li", "8f", 0, 0.1344, 0.0499], ["Tl", "4c", 0, 0.8012, 0.25], ["F", "4c", 0, 0.218, 0.25], ["F", "8f", 0, 0.0435, 0.6129], ["F", "8f", 0, 0.3094, 0.5718]], "relaxed_in": "r²SCAN", "starting_structure": "a calculated one from the Alexandria database"}, "values": {"r²SCAN_gap_without_the_coupling_eV": 3.57, "r²SCAN_gap_with_the_coupling_eV": 3.56, "valence_top_at": "near k = (0.44, 0.67, 0)", "conduction_bottom_at": "Γ", "valence_spin_splitting_meV": 0, "valence_spin_splitting_coefficient_α_eV_Å": 0, "conduction_spin_splitting_meV": 0, "conduction_spin_splitting_coefficient_α_eV_Å": 0}, "ground_state": {"method": "r²SCAN", "program": "dft", "energy_above_hull_meV_per_atom": 82, "magnetic_order": "none"}, "notes_on_the_results": {"notes": ["Without the coupling, neither edge is a threefold level that lies clear of the other bands, so no split-off energy is given."]}, "run_times": {"this_property": ["r²SCAN+SOC single point with band energies (16 atoms, 48 k-points, with a search for the band edges over many further k-points): 15 s on 16 vCPUs (Intel Xeon)."]}}